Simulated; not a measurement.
{"what": "the Hf 4f and O 1s XPS lines at a defect", "defect": "a vacancy of O", "place": "0.8 Å into the monoclinic HfO₂ from interface 2, monoclinic HfO₂(001) over amorphous SiO₂", "stack": "monoclinic HfO₂(001) on amorphous SiO₂", "series": ["XPS lines: the O vacancy in a stack of monoclinic HfO₂(001) on amorphous SiO₂, by its depth at interface 2, monoclinic HfO₂(001) over amorphous SiO₂"], "model": "The clean cell has 267 atoms and is 11.5 × 11.6 Å in the plane. It repeats 13 Å of monoclinic HfO₂ and 14 Å of amorphous SiO₂, with no vacuum. The periodic stack has 13 Å of monoclinic HfO₂(001), at its own lattice, and 14 Å of amorphous SiO₂, with two abrupt interfaces and no hydrogen. The glass was melted and quenched between the crystal's faces, with springs to keep the crystal whole, on the learned potential NEP89, and then annealed on the learned potential PET-MAD, while a restraint kept the layers from polarising along the normal. This one was chosen from 8 that r²SCAN relaxed, by their energies, gaps, built-in fields and odd coordinations. r²SCAN aged it by keeping whichever of 377 local disturbances lowered it, and relaxed its atoms and its period. It is one model of many possible local structures.", "method": "XPS binding energies by ΔSCF in VASP 6.6.1, with plane waves to 420 eV and PAW potentials, in the screened hybrid HSE06, the meta-GGA r²SCAN and the GGA PBEsol, each self-consistent. A binding energy is the total energy with one core electron taken from one atom, less the ground state's, with the atoms held. The valence electrons relax about the hole. The hole is spherical and has no spin, and the other core electrons are frozen, so there are no multiplets, spin–orbit splittings, satellites or widths. The structures were relaxed beforehand in our DFT code's HSE06. The runs have the one k-point (¼, ¼, ¼). The electron leaves the cell, and the hole's periodic images are removed by this study's own solution of Komsa and Pasquarello's model, with the layers' calculated optical permittivities. That leaves a lone hole at its nearest interface, with the thick layer on each side going on for ever, and with any layer of under 8.5 Å between them as it is. No layer has free carriers. The defect has the lowest form that a search found near its site, from starts that were built by rule or proposed by learned potentials. It's named as it was built, and its bonds show what it became. Only a few of the added and near atoms have a hole. Most near ones were picked for a bond to an added atom or for the largest change of their potential in our DFT code, so they aren't typical. Each charge has the spin that a search for lower electronic states found in our DFT code, and keeps it with the hole. Of the charges that stayed at the defect, those given are up to three that HSE06 has lowest as the Fermi level crosses the gap of monoclinic HfO₂, with the one at its top, and the neutral one of a bare O vacancy. None under −4 was tried, and those over +4 only for some impurities and added protons. The defect's own images are removed by that model too, with static permittivities, and its cell is lined up with the clean stack at the far atoms. The PAW files are Hf_sv_GW, O and Si_GW. VASP's warning from BRMIX comes once, as a charged cell's run starts from neutral atoms' densities, and is harmless there. Where mixing didn't settle, a run went on by direct minimisation, and any error from FEXCP is that first try's.", "known_errors": "Against measurements, this study's HSE06 values (r²SCAN's at metals) were off on average by 0.32 eV (28.4%) in 55 shifts of atoms at interfaces or defects (with the right sign in 50 of the 51 of 0.3 eV or more), 0.33 eV (12.1%) in 16 shifts between layers (with the right sign in 16 of the 16 of 0.3 eV or more) and 0.42 eV (42% of a typical shift of 1 eV) in 38 lines counted from another element's or from a metal's Fermi level. Our marks are 25% with nine right signs in ten for each of the first two groups, and 0.5 eV for the third. By those, the first misses. Without GeO₂'s values, whose miss led us to change Ge's PAW file, the first group was 0.29 eV (26.6%) off, and the first misses. 49 more measured values have no calculated one. A measured peak's assignment to a bonding is itself often inferred, and some were measured on another shell, as Ga's and Ge's 3d. Of the shifts in the first two groups, O's 12 were 0.50 eV (32.1%) off. As a test of the frozen core, HSE06's shifts between gas molecules were set against all-electron ΔSCF in PySCF: Hf 4f was, on average over 3 shifts, 0.29 eV (21%) too large; O 1s was, on average over 15 shifts, 0.02 eV (1%) off. In r²SCAN, a cell of twice the area moved six shifts in three clean stacks by up to 0.04 eV (4% of a shift of 1 eV), and a 4 × 4 mesh of k-points by up to 0.01. A shift between two layers includes this model's interface dipole. Its error can only be judged from the band offsets, which have the functional's own error too. In our DFT code's HSE06 its barrier for holes from monoclinic HfO₂ into amorphous SiO₂, as a mean over its interfaces, is 0.44 eV (43%) under the median of 2 laboratories' measurements. Over this study's defects the size checks average 0.02, 0.03 and 0.07 eV at charges 0, ±1 and ±2 (about 9, 3 and 6% of the initial-state changes), though far-reaching forms have none. At ±3 and ±4, where few have one, the correction for the defect's images averages 0.4 eV (25%). No higher charge has one, so those are the least sure. ", "notes": ["In HSE06, r²SCAN and PBEsol the hole on Hf4 in charge +1 moves the unpaired electrons among the defect's atoms, which is counted in its screening, though sudden photoemission need not do that.", "In HSE06, r²SCAN and PBEsol the hole on Hf4 in charge −1 moves the unpaired electrons among the defect's atoms, which is counted in its screening, though sudden photoemission need not do that.", "An unpaired electron splits the lines of the atoms that it lies on, and the values are of the mean."], "conventions": "A shift is positive where the binding energy is higher, and counts from a layer's mean line in the clean stack: Hf 4f and O 1s from that of the monoclinic HfO₂. A mean line is that of the layer's regular inner atoms, with their mean initial state and the mean screening of up to three of them. A shift's initial-state part is that of the core's Kohn–Sham level in the ground state, and its final-state part is the rest, which comes from how the hole is screened. Each binding energy is calculated as a difference from the same line in a gas, and put on an absolute scale by the measured O 1s at 539.9 eV in H₂O (as given in Huang, J. Chem. Theory Comput., 20, 7990, 2024). A shift uses no measured value. The valence edge of monoclinic HfO₂ is its bulk's, at the layer's middle in the clean stack, in each functional's own bands, and a crystal's includes spin–orbit coupling. Its distance from this cell's last filled level is our DFT code's, with r²SCAN's for PBEsol. A measurement from the Fermi level is higher by that level's height over the edge. An IAO charge is an atom's charge in our DFT code's intrinsic atomic orbitals, in HSE06, without the hole. Atoms keep their numbers in the clean stack. A depth counts from the plane that divides two layers, which an interface's own atoms can lie on either side of. Interface 1 is monoclinic HfO₂(001) under amorphous SiO₂. Interface 2 is monoclinic HfO₂(001) over amorphous SiO₂. Added atoms follow the last. A change is an atom's binding energy with the defect, less its own in the clean stack. Places in Å count from the defect's centre, with z across the layers. A size check is what a cell of twice the area, relaxed again, would add to a line's initial-state part, going by the potential at that atom in our DFT code's HSE06. The values don't include it.", "mean_lines_of_the_clean_stack": [{"line": "Hf 4f", "layer": "monoclinic HfO₂", "inner_atoms": 30, "of_which_a_hole_counts_in_the_mean": 3, "shift_eV": "the zero", "Hf 4f binding energy from the valence edge of monoclinic HfO₂, less that of gaseous HfF₄ from the vacuum, eV": {"HSE06": -11.63, "r²SCAN": -10.85, "PBEsol": -10.58}, "standard_deviation_of_their_initial_state_shifts_in_PBEsol_eV": 0.09, "slope_of_the_layer's_initial_state_shifts_along_z_in_PBEsol_eV_per_nm": 0.04, "part of the line that is screening by the other layers, in the continuum model, eV": 0.05}, {"line": "O 1s", "layer": "monoclinic HfO₂", "inner_atoms": 50, "of_which_a_hole_counts_in_the_mean": 3, "shift_eV": "the zero", "O 1s binding energy from the valence edge of monoclinic HfO₂, eV": {"HSE06": 527.41, "r²SCAN": 528.12, "PBEsol": 528.53}, "standard_deviation_of_their_initial_state_shifts_in_PBEsol_eV": 0.21, "slope_of_the_layer's_initial_state_shifts_along_z_in_PBEsol_eV_per_nm": 0.04, "part of the line that is screening by the other layers, in the continuum model, eV": 0.05}, {"line": "O 1s", "layer": "amorphous SiO₂", "inner_atoms": 38, "of_which_a_hole_counts_in_the_mean": 3, "shift_eV": {"HSE06": 1.82, "r²SCAN": 1.88, "PBEsol": 1.8}, "O 1s binding energy from the valence edge of monoclinic HfO₂, eV": {"HSE06": 529.23, "r²SCAN": 530.0, "PBEsol": 530.33}, "standard_deviation_of_their_initial_state_shifts_in_PBEsol_eV": 0.17, "slope_of_the_layer's_initial_state_shifts_along_z_in_PBEsol_eV_per_nm": 0.07, "part of the line that is screening by the other layers, in the continuum model, eV": -0.1}], "the_same_atoms_in_the_clean_stack": [{"atom": "Hf7", "place": "1.7 Å into the monoclinic HfO₂ from interface 2", "bonds_angstrom": {"O131": 1.913, "O125": 2.001, "O99": 2.081, "O258": 2.106, "O103": 2.183, "O119": 2.192}, "iao_charge": 1.5, "Hf 4f shift, eV": {"HSE06": -0.35, "r²SCAN": -0.33, "PBEsol": -0.31}, "parts_of_PBEsol's_shift_eV": {"initial_state": -0.49, "final_state": 0.18}}, {"atom": "Hf4", "place": "0.9 Å into the monoclinic HfO₂ from interface 2", "bonds_angstrom": {"O131": 1.932, "O203": 1.947, "O126": 2.048, "O209": 2.155, "O120": 2.272, "O137": 2.478, "O101": 2.699}, "iao_charge": 1.6, "Hf 4f shift, eV": {"HSE06": -0.17, "r²SCAN": -0.16, "PBEsol": -0.15}, "parts_of_PBEsol's_shift_eV": {"initial_state": -0.38, "final_state": 0.23}}, {"atom": "O120", "place": "2.6 Å into the monoclinic HfO₂ from interface 2", "bonds_angstrom": {"Hf13": 2.188, "Hf9": 2.199, "Hf20": 2.219, "Hf4": 2.272}, "iao_charge": -0.82, "O 1s shift, eV": {"HSE06": 0.01, "r²SCAN": 0.0, "PBEsol": 0.0}, "parts_of_PBEsol's_shift_eV": {"initial_state": -0.02, "final_state": 0.02}}], "with_the_defect": [{"charge": "+2", "net_spin_moment_mu_B": 0, "place": "0.8 Å into the monoclinic HfO₂ from interface 2", "atoms_with_a_hole": [{"atom": "Hf7", "which": "2.1 Å from the defect's centre", "place": "1.7 Å into the monoclinic HfO₂ from interface 2", "bonds_angstrom": {"O103": 1.951, "O125": 1.969, "O99": 2.05, "O258": 2.054, "O119": 2.124}, "iao_charge": 1.56, "Hf 4f shift, eV": {"HSE06": 1.21, "r²SCAN": 1.13, "PBEsol": 1.05}, "parts_of_PBEsol's_shift_eV": {"initial_state": 0.96, "final_state": 0.09}, "change_eV": {"HSE06": 1.55, "r²SCAN": 1.45, "PBEsol": 1.36}, "parts_of_PBEsol's_change_eV": {"initial_state": 1.45, "final_state": -0.09}, "size_check_eV": -0.12}, {"atom": "Hf4", "which": "2.4 Å from the defect's centre", "place": "1.2 Å into the monoclinic HfO₂ from interface 2", "bonds_angstrom": {"O203": 1.968, "O126": 2.018, "O137": 2.086, "O120": 2.104, "O209": 2.186, "O101": 2.188}, "iao_charge": 1.58, "Hf 4f shift, eV": {"HSE06": 0.81, "r²SCAN": 0.77, "PBEsol": 0.71}, "parts_of_PBEsol's_shift_eV": {"initial_state": 0.56, "final_state": 0.15}, "change_eV": {"HSE06": 0.99, "r²SCAN": 0.93, "PBEsol": 0.86}, "parts_of_PBEsol's_change_eV": {"initial_state": 0.94, "final_state": -0.08}, "size_check_eV": -0.06}, {"atom": "O120", "which": "3.1 Å from the defect's centre", "place": "2.6 Å into the monoclinic HfO₂ from interface 2", "bonds_angstrom": {"Hf4": 2.104, "Hf13": 2.203, "Hf9": 2.22, "Hf20": 2.236}, "iao_charge": -0.79, "O 1s shift, eV": {"HSE06": 0.89, "r²SCAN": 0.84, "PBEsol": 0.8}, "parts_of_PBEsol's_shift_eV": {"initial_state": 0.75, "final_state": 0.05}, "change_eV": {"HSE06": 0.89, "r²SCAN": 0.85, "PBEsol": 0.8}, "parts_of_PBEsol's_change_eV": {"initial_state": 0.77, "final_state": 0.03}, "size_check_eV": -0.05}], "near_atoms_angstrom": {"Hf7": [1.54, 1.03, 0.96], "O203": [-1.68, -0.75, -1.36], "Hf4": [-2.36, -0.27, 0.42], "O99": [0.24, 0.4, 2.43], "O143": [0.72, -2.71, -0.39], "O125": [0.37, 2.61, 1.05], "O119": [2.28, -0.84, 1.65], "O126": [-1.78, -2.08, 1.08], "O258": [2.47, 1.75, -0.72], "O209": [-2.57, 1.63, -0.65], "O120": [-2.22, 1.31, 1.81], "Hf2": [2.36, -2.56, 0.51], "O230": [2.76, -0.9, -2.15], "O207": [0.51, 3.19, -1.69], "Si188": [-2.05, -1.72, -2.58], "Si173": [1.83, 2.42, -2.16], "Hf18": [0.82, -1.38, 3.41]}, "PBEsol's initial-state changes of the near atoms' lines, with no hole, eV": {"Hf7 4f": 1.45, "O203 1s": 0.9, "Hf4 4f": 0.94, "O99 1s": 0.86, "O143 1s": 0.66, "O125 1s": 0.74, "O119 1s": 0.71, "O126 1s": 0.62, "O258 1s": 0.88, "O209 1s": 0.66, "O120 1s": 0.77, "Hf2 4f": 0.44, "O230 1s": 0.45, "O207 1s": 0.59, "Si188 2p": 0.72, "Si173 2p": 0.66, "Hf18 4f": 0.57}}, {"charge": "+1", "net_spin_moment_mu_B": 1, "hirshfeld_spins_in_dft's_HSE06": {"Hf4": 0.31, "Hf7": 0.42}, "place": "0.8 Å into the monoclinic HfO₂ from interface 2", "atoms_with_a_hole": [{"atom": "Hf7", "which": "1.9 Å from the defect's centre", "place": "1.7 Å into the monoclinic HfO₂ from interface 2", "bonds_angstrom": {"O125": 1.962, "O99": 2.036, "O258": 2.101, "O103": 2.105, "O119": 2.17}, "iao_charge": 1.36, "Hf 4f shift, eV": {"HSE06": 0.2, "r²SCAN": 0.22, "PBEsol": 0.31}, "parts_of_PBEsol's_shift_eV": {"initial_state": 0.49, "final_state": -0.18}, "change_eV": {"HSE06": 0.55, "r²SCAN": 0.54, "PBEsol": 0.61}, "parts_of_PBEsol's_change_eV": {"initial_state": 0.98, "final_state": -0.37}, "size_check_eV": -0.05}, {"atom": "Hf4", "which": "2.2 Å from the defect's centre", "place": "1.1 Å into the monoclinic HfO₂ from interface 2", "bonds_angstrom": {"O203": 1.954, "O126": 2.015, "O120": 2.166, "O209": 2.187, "O137": 2.216, "O101": 2.325}, "iao_charge": 1.44, "Hf 4f shift, eV": {"HSE06": -0.03, "r²SCAN": -0.01, "PBEsol": 0.05}, "parts_of_PBEsol's_shift_eV": {"initial_state": 0.26, "final_state": -0.21}, "change_eV": {"HSE06": 0.15, "r²SCAN": 0.16, "PBEsol": 0.2}, "parts_of_PBEsol's_change_eV": {"initial_state": 0.64, "final_state": -0.44}, "size_check_eV": -0.02}, {"atom": "O120", "which": "3.2 Å from the defect's centre", "place": "2.6 Å into the monoclinic HfO₂ from interface 2", "bonds_angstrom": {"Hf4": 2.166, "Hf13": 2.186, "Hf9": 2.207, "Hf20": 2.216}, "iao_charge": -0.8, "O 1s shift, eV": {"HSE06": 0.4, "r²SCAN": 0.37, "PBEsol": 0.37}, "parts_of_PBEsol's_shift_eV": {"initial_state": 0.37, "final_state": 0.0}, "change_eV": {"HSE06": 0.39, "r²SCAN": 0.37, "PBEsol": 0.37}, "parts_of_PBEsol's_change_eV": {"initial_state": 0.39, "final_state": -0.02}, "size_check_eV": -0.02}], "near_atoms_angstrom": {"Hf7": [1.37, 0.97, 0.92], "Hf4": [-2.16, -0.25, 0.36], "O203": [-1.77, -0.78, -1.48], "O99": [0.35, 0.5, 2.62], "O125": [0.36, 2.65, 1.08], "O143": [0.72, -2.8, -0.43], "O126": [-1.77, -2.1, 1.05], "O119": [2.26, -0.86, 1.68], "O258": [2.46, 1.77, -0.69], "O209": [-2.56, 1.65, -0.65], "O120": [-2.2, 1.34, 1.83], "Hf2": [2.33, -2.55, 0.5], "O230": [2.73, -0.95, -2.12], "O207": [0.51, 3.18, -1.69], "Si173": [1.83, 2.4, -2.12], "O102": [0.86, -3.03, 2.07], "Hf18": [0.85, -1.37, 3.42]}, "PBEsol's initial-state changes of the near atoms' lines, with no hole, eV": {"Hf7 4f": 0.98, "Hf4 4f": 0.64, "O203 1s": 0.47, "O99 1s": 0.52, "O125 1s": 0.48, "O143 1s": 0.33, "O126 1s": 0.35, "O119 1s": 0.35, "O258 1s": 0.39, "O209 1s": 0.27, "O120 1s": 0.39, "Hf2 4f": 0.19, "O230 1s": 0.21, "O207 1s": 0.31, "Si173 2p": 0.32, "O102 1s": 0.24, "Hf18 4f": 0.3}}, {"charge": "0", "net_spin_moment_mu_B": 0, "place": "0.8 Å into the monoclinic HfO₂ from interface 2", "broken_bonds_angstrom": {"Hf4–O137": 2.85}, "atoms_with_a_hole": [{"atom": "Hf7", "which": "1.8 Å from the defect's centre", "place": "1.6 Å into the monoclinic HfO₂ from interface 2", "bonds_angstrom": {"O125": 1.976, "O99": 2.048, "O258": 2.098, "O119": 2.18, "O103": 2.258, "Hf4": 3.231}, "iao_charge": 1.24, "Hf 4f shift, eV": {"HSE06": -0.46, "r²SCAN": -0.44, "PBEsol": -0.29}, "parts_of_PBEsol's_shift_eV": {"initial_state": -0.17, "final_state": -0.12}, "change_eV": {"HSE06": -0.11, "r²SCAN": -0.11, "PBEsol": 0.01}, "parts_of_PBEsol's_change_eV": {"initial_state": 0.32, "final_state": -0.31}, "size_check_eV": 0.02}, {"atom": "Hf4", "which": "1.7 Å from the defect's centre", "place": "1.0 Å into the monoclinic HfO₂ from interface 2", "bonds_angstrom": {"O203": 1.938, "O126": 2.034, "O209": 2.129, "O120": 2.229, "Hf7": 3.231}, "iao_charge": 1.2, "Hf 4f shift, eV": {"HSE06": -0.77, "r²SCAN": -0.73, "PBEsol": -0.54}, "parts_of_PBEsol's_shift_eV": {"initial_state": -0.38, "final_state": -0.16}, "change_eV": {"HSE06": -0.59, "r²SCAN": -0.57, "PBEsol": -0.39}, "parts_of_PBEsol's_change_eV": {"initial_state": 0.0, "final_state": -0.39}, "size_check_eV": -0.01}, {"atom": "O120", "which": "3.1 Å from the defect's centre", "place": "2.6 Å into the monoclinic HfO₂ from interface 2", "bonds_angstrom": {"Hf13": 2.178, "Hf9": 2.207, "Hf20": 2.216, "Hf4": 2.229}, "iao_charge": -0.81, "O 1s shift, eV": {"HSE06": 0.02, "r²SCAN": 0.01, "PBEsol": 0.03}, "parts_of_PBEsol's_shift_eV": {"initial_state": 0.02, "final_state": 0.01}, "change_eV": {"HSE06": 0.01, "r²SCAN": 0.02, "PBEsol": 0.03}, "parts_of_PBEsol's_change_eV": {"initial_state": 0.05, "final_state": -0.02}, "size_check_eV": 0.01}], "near_atoms_angstrom": {"Hf4": [-1.68, -0.17, 0.25], "Hf7": [1.29, 0.94, 0.89], "O203": [-1.8, -0.77, -1.58], "O99": [0.42, 0.55, 2.7], "O126": [-1.76, -2.04, 1.04], "O125": [0.37, 2.67, 1.1], "O119": [2.26, -0.85, 1.68], "O143": [0.71, -2.83, -0.44], "O209": [-2.57, 1.56, -0.62], "O258": [2.43, 1.78, -0.66], "O120": [-2.17, 1.33, 1.83], "Hf2": [2.32, -2.54, 0.49], "O230": [2.7, -0.99, -2.1], "O207": [0.49, 3.2, -1.69], "Si173": [1.82, 2.39, -2.1], "O148": [1.65, 1.15, -3.16], "Hf18": [0.85, -1.35, 3.41]}, "PBEsol's initial-state changes of the near atoms' lines, with no hole, eV": {"Hf4 4f": 0.0, "Hf7 4f": 0.32, "O203 1s": 0.32, "O99 1s": 0.2, "O126 1s": 0.09, "O125 1s": 0.18, "O119 1s": 0.05, "O143 1s": 0.07, "O209 1s": 0.11, "O258 1s": -0.01, "O120 1s": 0.05, "Hf2 4f": -0.02, "O230 1s": -0.09, "O207 1s": 0.03, "Si173 2p": 0.02, "O148 1s": 0.0, "Hf18 4f": 0.05}}, {"charge": "−1", "net_spin_moment_mu_B": 1, "hirshfeld_spins_in_dft's_HSE06": {"Hf2": 0.2, "Hf7": 0.47}, "place": "0.8 Å into the monoclinic HfO₂ from interface 2", "broken_bonds_angstrom": {"Hf4–O137": 2.93}, "atoms_with_a_hole": [{"atom": "Hf7", "which": "1.8 Å from the defect's centre", "place": "1.6 Å into the monoclinic HfO₂ from interface 2", "bonds_angstrom": {"O99": 2.071, "O125": 2.099, "O258": 2.126, "O119": 2.198, "O103": 2.314, "Hf4": 3.161}, "iao_charge": 1.02, "Hf 4f shift, eV": {"HSE06": -1.92, "r²SCAN": -1.82, "PBEsol": -1.45}, "parts_of_PBEsol's_shift_eV": {"initial_state": -0.95, "final_state": -0.5}, "change_eV": {"HSE06": -1.58, "r²SCAN": -1.49, "PBEsol": -1.14}, "parts_of_PBEsol's_change_eV": {"initial_state": -0.46, "final_state": -0.68}, "size_check_eV": 0.05}, {"atom": "Hf4", "which": "1.7 Å from the defect's centre", "place": "1.0 Å into the monoclinic HfO₂ from interface 2", "bonds_angstrom": {"O203": 1.949, "O126": 2.051, "O209": 2.139, "O120": 2.241, "Hf7": 3.161}, "iao_charge": 1.17, "Hf 4f shift, eV": {"HSE06": -1.61, "r²SCAN": -1.57, "PBEsol": -1.33}, "parts_of_PBEsol's_shift_eV": {"initial_state": -0.82, "final_state": -0.51}, "change_eV": {"HSE06": -1.44, "r²SCAN": -1.4, "PBEsol": -1.18}, "parts_of_PBEsol's_change_eV": {"initial_state": -0.44, "final_state": -0.74}, "size_check_eV": 0.02}, {"atom": "O120", "which": "3.1 Å from the defect's centre", "place": "2.6 Å into the monoclinic HfO₂ from interface 2", "bonds_angstrom": {"Hf13": 2.172, "Hf20": 2.197, "Hf9": 2.199, "Hf4": 2.241}, "iao_charge": -0.81, "O 1s shift, eV": {"HSE06": -0.28, "r²SCAN": -0.28, "PBEsol": -0.24}, "parts_of_PBEsol's_shift_eV": {"initial_state": -0.24, "final_state": 0.0}, "change_eV": {"HSE06": -0.29, "r²SCAN": -0.28, "PBEsol": -0.24}, "parts_of_PBEsol's_change_eV": {"initial_state": -0.22, "final_state": -0.02}, "size_check_eV": 0.04}], "near_atoms_angstrom": {"Hf4": [-1.63, -0.17, 0.26], "Hf7": [1.32, 0.8, 0.86], "O203": [-1.8, -0.79, -1.58], "O99": [0.4, 0.52, 2.69], "O125": [0.33, 2.64, 1.06], "O126": [-1.77, -2.05, 1.06], "O143": [0.62, -2.94, -0.49], "O209": [-2.57, 1.54, -0.62], "O258": [2.44, 1.81, -0.65], "O119": [2.34, -0.88, 1.85], "O120": [-2.19, 1.33, 1.83], "Hf2": [2.2, -2.41, 0.45], "O230": [2.72, -1.05, -2.15], "O207": [0.49, 3.19, -1.72], "Si173": [1.83, 2.38, -2.09], "O102": [0.81, -2.98, 2.06], "O148": [1.67, 1.14, -3.14]}, "PBEsol's initial-state changes of the near atoms' lines, with no hole, eV": {"Hf4 4f": -0.44, "Hf7 4f": -0.46, "O203 1s": -0.01, "O99 1s": -0.09, "O125 1s": -0.39, "O126 1s": -0.26, "O143 1s": -0.38, "O209 1s": -0.19, "O258 1s": -0.36, "O119 1s": -0.26, "O120 1s": -0.22, "Hf2 4f": -0.27, "O230 1s": -0.34, "O207 1s": -0.29, "Si173 2p": -0.28, "O102 1s": -0.29, "O148 1s": -0.26}}], "agreement_of_the_functionals_on_the_changes": {"margin": 0.1, "all methods": {"on_each_atom's_sign": {"agree": 10, "disagree": 0, "too_close_to_tell": 2}, "on_each_pair's_order": {"agree": 63, "disagree": 0, "too_close_to_tell": 3}}, "r²SCAN against HSE06": {"on_each_atom's_sign": {"agree": 11, "disagree": 0, "too_close_to_tell": 1}, "on_each_pair's_order": {"agree": 64, "disagree": 0, "too_close_to_tell": 2}, "mean_difference": -0.00417, "mean_absolute_difference_as_percent_of_the_mean_size": 4.8, "mean_absolute_difference_in_changes_between_atoms_as_percent_of_their_mean_size": 5.0}, "PBEsol against HSE06": {"on_each_atom's_sign": {"agree": 10, "disagree": 0, "too_close_to_tell": 2}, "on_each_pair's_order": {"agree": 63, "disagree": 0, "too_close_to_tell": 3}, "mean_difference": 0.0642, "mean_absolute_difference_as_percent_of_the_mean_size": 19.1, "mean_absolute_difference_in_changes_between_atoms_as_percent_of_their_mean_size": 18.3}}, "median minutes for one hole on 32 CPUs, with each functional starting from the last one's orbitals": {"PBEsol": 10.3, "r²SCAN": 9.9, "HSE06": 48.1}, "run_times": ["single points of the ground state in VASP, in PBEsol, then r²SCAN, then HSE06, 5 runs (266 to 267 atoms): 4,151 to 9,141 s each on 32 vCPUs (AMD EPYC).", "single points with a core hole in VASP, in PBEsol, then r²SCAN, then HSE06, 24 runs (266 to 267 atoms): 2,717 to 13,929 s each on 32 vCPUs (AMD EPYC, Intel Xeon).", "single points with a core hole in VASP, in PBEsol, then r²SCAN, 6 runs (266 atoms): 1,259 to 3,214 s each on 32 vCPUs (AMD EPYC, Intel Xeon)."]}